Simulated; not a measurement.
{"formula": "RbHg2UCl6", "space_group": "P-3m1", "property": "Bader charges", "method": {"name": "r²SCAN+rVV10, with Bader's analysis of the density", "program": "our DFT code", "known_error": "In our tests on over 100 crystals, our DFT code's and VASP's mean charges of an element differed by 0.01 e in the median, and by about 0.3 e at most, in perchlorates, where our DFT code's match a calculation with all the electrons."}, "notes": ["A Bader charge is not an oxidation state: in a salt it's usually smaller, and in an alloy it also counts how the atoms share the space.", "Our own script averages the atoms' charges, and gives any maximum of the density on a bond between two like atoms of a non-metal or metalloid to those atoms.", "The values leave out spin–orbit coupling.", "The remaining notes are on the crystal's structure and ground state.", "A partly filled 5f shell has several states in r²SCAN, and a calculation can end in one that is up to 0.1 eV per atom above the lowest, with another gap and another ranking of the magnetic orders. In our tests against measurement, r²SCAN bound uranium's fluorides and chlorides too strongly, by 0.06 to 0.24 eV per atom, and most at its highest valences.", "The ground state's moments on uranium are the spins alone, without the orbital moments that spin–orbit coupling brings. The real moments on uranium, and their order, may be quite different, or they may vanish.", "r²SCAN puts the filled 5f levels of uranium too high and the empty ones too low, so the real gap may be much wider than r²SCAN's, as it was by 1.5 to 2 eV in our tests of three dioxides.", "With spin–orbit coupling a gap in r²SCAN+rVV10 is usually too narrow, so it needn't be nearer the real one than the gap without.", "r²SCAN+rVV10 can choose the wrong magnetic order, or give one to a crystal that really has none."], "caution": "The crystal's structure or ground state is in some doubt; see the notes after the results.", "structure": {"cell": {"a": 6.963, "c": 8.207}, "sites": [["Rb", "1a", 0, 0, 0], ["Hg", "2d", "1/3", "2/3", 0.0934], ["U", "1b", 0, 0, 0.5], ["Cl", "6i", 0.1681, 0.8319, 0.6838]], "relaxed_in": "r²SCAN+rVV10", "starting_structure": "a calculated one from the Alexandria database"}, "values": {"mean_charges_e": {"Rb": 0.86, "Hg": 0.03, "U": 2.49, "Cl": -0.57}, "mean_basin_volumes_Å3": {"Rb": 27.9, "Hg": 46.8, "U": 17.2, "Cl": 32.3}}, "ground_state": {"method": "r²SCAN+rVV10", "program": "our DFT code", "energy_above_hull_meV_per_atom": 144, "magnetic_order": "antiferromagnetic", "kind_of_order_is_decided_in_this_method": false}, "notes_on_the_results": {"notes": ["The basins leave out 4% of the cell, where the density is under 0.001 electrons per bohr³.", "The remaining notes are on the crystal's structure and ground state.", "The crystal's strongest bonds, judged by their lengths, formed chains before its relaxation, and now form a three-dimensional network.", "The magnetic order is undecided, since the lowest states are too close to rank with confidence.", "The gap depends on the order: in r²SCAN+rVV10 and on the same k-points, another state, with a net moment of 1.0 μB per formula unit, has a gap that is 0.06 eV narrower."]}, "run_times": {"this_property": ["Our DFT code, r²SCAN+rVV10 single point with Bader charges (20 atoms, 72 k-points, spin-polarised): 29 s on 16 vCPUs (AMD EPYC)."]}}